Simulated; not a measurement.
{"formula": "MgNiTi2O6", "space_group": "R3", "property": "effective masses", "method": {"name": "r²SCAN+U without spin–orbit coupling or phonons, as the bare bands' conductivity masses, averaged over each edge's carriers at 300 K", "program": "The DFT code and BoltzTraP2 26.3.1"}, "notes": ["A carrier's mass is the harmonic mean over directions.", "The distance to the next band is the least at one k-point, among the states within 0.1 eV of the edge.", "The moments are held in their order, which a real crystal may have lost at 300 K. Another order, even of nearly the same energy, can halve or double a heavy mass.", "These masses can depend strongly on the U, and with the same U two codes differed by a quarter in one of our tests. Real carriers in such a crystal may hop as small polarons, which are left out.", "The remaining notes are on the crystal's structure and ground state.", "In our tests on oxides of divalent Mn or Ni, the gap in r²SCAN with a U was mostly too narrow, by up to 1.8 eV.", "r²SCAN+U can choose the wrong magnetic order, or give one to a crystal that really has none."], "caution": "Some of these results are doubtful; see the notes after them.", "structure": {"cell": {"a": 5.047, "c": 13.852}, "sites": [["Mg", "3a", 0, 0, 0], ["Ni", "3a", 0, 0, 0.2954], ["Ti", "3a", 0, 0, 0.5022], ["Ti", "3a", 0, 0, 0.7907], ["O", "9b", 0.0184, 0.6476, 0.0658], ["O", "9b", 0.0358, 0.3525, 0.559]], "relaxed_in": "r²SCAN+U (U = 2.4 eV on Ni and 1.4 eV on Ti)", "starting_structure": "a calculated one from the Materials Project"}, "values": {"electron_mass_mₑ": 9.1, "electron_masses_by_direction_mₑ": {"in the ab plane": 6.9, "along c": 24}, "electron_density_of_states_mass_mₑ": 14, "effective_density_of_conduction_states_at_300_K_per_cm3": 1.3e+21, "distance_to_the_next_conduction_band_of_its_spin_eV": 0.03, "hole_mass_mₑ": 8.8, "hole_masses_by_direction_mₑ": {"in the ab plane": 8.1, "along c": 11}, "hole_density_of_states_mass_mₑ": 18, "effective_density_of_valence_states_at_300_K_per_cm3": 1.8e+21, "distance_to_the_next_valence_band_of_its_spin_eV": 0.01}, "ground_state": {"method": "r²SCAN+U", "program": "dft", "energy_above_hull_meV_per_atom": 0, "magnetic_order": "antiferromagnetic"}, "notes_on_the_results": {"notes": ["The magnetic cell is twice as large as the crystal's primitive cell. That folds the bands, so the next band can be the same one, brought from another wavevector."], "on_the_method": {"known_error": "We have no test on magnets or on bands as narrow as its electrons' and holes', whose masses depend strongly on the functional and the U, and whose real carriers often hop as small polarons."}}, "run_times": {"this_property": ["r²SCAN+U single point with band energies, 6 runs (20 atoms, 256 k-points, spin-polarised): from 14 s (bands at 1 k-point) to 68 s (bands at 320 k-points) on 16 vCPUs (AMD EPYC), summing to 3.8 min.", "BoltzTraP2, band interpolation and Boltzmann transport (20 atoms, 20 bands, 306 irreducible k-points): 11 s on 4 vCPUs (Intel Xeon).", "Together these used 61 vCPU-minutes."]}}